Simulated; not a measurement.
{"formula": "MgRuF6", "space_group": "P-31c", "property": "band gap", "method": {"name": "HSE06, without phonons or spin–orbit coupling", "program": "dft", "known_error": "In our one test on a magnet of a 4d or 5d metal HSE06's gap was about 2 eV wider than the measured one, and in 44 magnetic insulators of 3d metals it missed by 0.7 eV on average."}, "notes": ["The remaining notes are on the crystal's structure and ground state.", "r²SCAN can choose the wrong magnetic order, or give one to a crystal that really has none."], "caution": "The crystal's structure or ground state is in some doubt; see the notes after the results.", "values": {"band_gap_eV": 2.48, "gap_type": "direct", "valence_top_at": "M", "conduction_bottom_at": "M", "least_direct_gap_eV": 2.48}, "structure": {"cell": {"a": 4.913, "c": 9.283}, "sites": [["Mg", "2c", "1/3", "2/3", 0.25], ["Ru", "2b", 0, 0, 0], ["F", "12i", 0.0231, 0.327, 0.1226]], "relaxed_in": "r²SCAN", "starting_structure": "a calculated one from the Alexandria database"}, "ground_state": {"method": "r²SCAN", "program": "dft", "energy_above_hull_meV_per_atom": 9, "band_gap_eV": 0.63, "magnetic_order": "antiferromagnetic"}, "notes_on_the_results": {"notes": ["The remaining notes are on the crystal's structure and ground state.", "The crystal lies 9 meV per atom above another structure of this formula, one built by analogy in space group R-3.", "A distortion to a lower symmetry strains the crystal by up to 0.4% and shifts atoms by up to 0.02 Å, which is averaged out in the structure that is given.", "The ground state leaves out spin–orbit coupling, which is strong on Ru, and can change or remove the moments, and with them the order and any gap."]}, "run_times": {"this_property": ["HSE06 single point with band energies (16 atoms, 45 k-points, bands at 5 k-points, spin-polarised): 54 s on 16 vCPUs (AMD EPYC)."]}}